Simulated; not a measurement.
{"formula": "V3Cr2Ga2", "space_group": "C2/m", "property": "electric field gradients and quadrupole couplings", "method": {"name": "r²SCAN", "program": "dft", "known_error": "In our tests on 74 crystals, none a known magnet or with a U, 83 quadrupole couplings lay typically 10% from the measured ones, but small ones can be far off, and in four salts with nearly degenerate d orbitals Fe's Mössbauer splittings were mostly 1.6 to 3 times too large."}, "notes": ["The gradients are for atoms at rest. Vzz is the tensor's principal value of largest size. A coupling is the size of eQVzz/h, for the isotope's tabulated quadrupole moment Q (Stone, IAEA, INDC(NDS)-0833, 2021). A site's number counts its element's sites in the structure's order.", "The gradients are those of the magnetic state, whose order, uneven filling of the orbitals or slight distortion can give a site a gradient or an asymmetry that the structure's symmetry forbids. Where it makes a site's atoms differ, the largest is given. An NQR line leaves out the hyperfine field of that order, which would split it.", "The remaining notes are on the crystal's structure and ground state.", "r²SCAN puts the magnetic metals Cr, Fe and Co too low in energy beside many of their compounds, so one that has been made can seem unstable, most of all where that element is among its competing phases.", "r²SCAN can give a metal moments that are too large, or that the real one lacks, and can choose the wrong order."], "caution": "Some of these results are doubtful; see the notes after them.", "values": {"sites": {"V1": {"Vzz_1e21_V_per_m2": -2.73, "asymmetry": 0.66, "isotope": "51V", "quadrupole_coupling_size_MHz": 3.43, "highest_NQR_line_MHz": 0.701}, "V2": {"Vzz_1e21_V_per_m2": -0.59, "asymmetry": 0.62, "isotope": "51V", "quadrupole_coupling_size_MHz": 0.748, "highest_NQR_line_MHz": 0.154}, "Cr": {"Vzz_1e21_V_per_m2": -1.81, "asymmetry": 0.46, "isotope": "53Cr", "quadrupole_coupling_size_MHz": 6.57, "highest_NQR_line_MHz": 3.4}, "Ga": {"Vzz_1e21_V_per_m2": -3.69, "asymmetry": 0.64, "Vzz_axis": "at 42° to its shortest bond (to V)", "isotope": "69Ga", "quadrupole_coupling_size_MHz": 15.2, "highest_NQR_line_MHz": 8.13}}}, "structure": {"cell": {"a": 9.096, "b": 3.115, "c": 6.764, "beta": 96.31}, "sites": [["V", "2a", 0, 0, 0], ["V", "4i", 0.1433, 0, 0.4282], ["Cr", "4i", 0.3018, 0, 0.8635], ["Ga", "4i", 0.4161, 0, 0.2751]], "relaxed_in": "r²SCAN", "starting_structure": "a calculated one from the Alexandria database"}, "ground_state": {"method": "r²SCAN", "program": "dft", "energy_above_hull_meV_per_atom": 77, "magnetic_order": "antiferromagnetic"}, "notes_on_the_results": {"notes": ["By Löwdin's projections, Ga's p orbital along the axis of Vzz holds 0.97 electrons, and the two across it 0.88 each on average. These counts move charge from anions to cations, so they compare only between sites with like neighbours, and to about 0.03 electron. In our tests an imbalance of under 0.2 electron followed the gradient poorly.", "At V1, V2 and Cr, a coarser mesh of k-points may change the gradient by up to a quarter, or by 0.04 × 10²¹ V/m² where it is small."]}, "run_times": {"this_property": ["r²SCAN single point with electric field gradients, 2 runs (14 atoms, spin-polarised): 95 s (480 k-points) and 2.5 min (960 k-points) on 16 vCPUs (AMD EPYC).", "r²SCAN single point (14 atoms, 480 k-points, spin-polarised): 91 s on 16 vCPUs (AMD EPYC).", "Together these used 90 vCPU-minutes."]}}